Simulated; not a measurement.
{"formula": "Rb3USe4", "space_group": "P2/c", "property": "Bader charges", "method": {"name": "r²SCAN+rVV10, with Bader's analysis of the density", "program": "our DFT code", "known_error": "In our tests on over 100 crystals, our DFT code's and VASP's mean charges of an element differed by 0.01 e in the median, and by about 0.3 e at most, in perchlorates, where our DFT code's match a calculation with all the electrons."}, "notes": ["Sites are numbered by element in the order of the structure's list, and are given only where an element's atoms differ by 0.05 e or more.", "A Bader charge is not an oxidation state: in a salt it's usually smaller, and in an alloy it also counts how the atoms share the space.", "Our own script averages the atoms' charges, and gives any maximum of the density on a bond between two like atoms of a non-metal or metalloid to those atoms.", "The values leave out spin–orbit coupling.", "The remaining notes are on the crystal's structure and ground state.", "A partly filled 5f shell has several states in r²SCAN, and a calculation can end in one that is up to 0.1 eV per atom above the lowest, with another gap and another ranking of the magnetic orders.", "The ground state's moments on uranium are the spins alone, without the orbital moments that spin–orbit coupling brings. The real moments on uranium, and their order, may be quite different, or they may vanish.", "r²SCAN puts the filled 5f levels of uranium too high and the empty ones too low, so the real gap may be much wider than r²SCAN's.", "With spin–orbit coupling a gap in r²SCAN+rVV10 is usually too narrow, so it needn't be nearer the real one than the gap without.", "r²SCAN+rVV10 can choose the wrong magnetic order, or give one to a crystal that really has none."], "caution": "The crystal's structure or ground state is in some doubt; see the notes after the results.", "values": {"mean_charges_e": {"Rb": 0.79, "U": 2.03, "Se": -1.1}, "charges_of_unlike_sites_e": {"Se1": -1.14, "Se2": -1.06}, "mean_basin_volumes_Å3": {"Rb": 29.8, "U": 20.3, "Se": 41.4}}, "structure": {"cell": {"a": 8.323, "b": 9.352, "c": 7.546, "beta": 109.26}, "sites": [["Rb", "2e", 0, 0.1093, 0.25], ["Rb", "2e", 0, 0.6097, 0.25], ["Rb", "2f", 0.5, 0.3891, 0.25], ["U", "2f", 0.5, 0.8825, 0.25], ["Se", "4g", 0.2835, 0.3174, 0.5474], ["Se", "4g", 0.3142, 0.0991, 1.0022]], "relaxed_in": "r²SCAN+rVV10", "starting_structure": "a calculated one from the Alexandria database"}, "ground_state": {"method": "r²SCAN+rVV10", "program": "our DFT code", "energy_above_hull_meV_per_atom": 0, "magnetic_order": "antiferromagnetic"}, "notes_on_the_results": {"notes": ["The remaining notes are on the crystal's structure and ground state.", "The ground state's band edges weren't searched for again with spin–orbit coupling, so its gap with that may be too wide."]}, "run_times": {"this_property": ["Our DFT code, r²SCAN+rVV10 single point with Bader charges (32 atoms, 36 k-points, spin-polarised): 3.9 min on 16 vCPUs (Intel Xeon)."]}}